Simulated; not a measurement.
{"formula": "Cu2MnGeS4", "space_group": "Pmn2_1", "property": "a calculation that gave no result", "of": {"calculation": "the electrons' response", "settings": {"functional": "hse06"}}, "method": {"name": "the electrons' response in HSE06, for the crystal as relaxed in r²SCAN", "program": "dft"}, "notes": ["The remaining notes are on the crystal's structure and ground state.", "r²SCAN can choose the wrong magnetic order, or give one to a crystal that really has none."], "caution": "The crystal's structure or ground state is in some doubt; see the notes after the results.", "structure": {"cell": {"a": 7.569, "b": 6.468, "c": 6.216}, "sites": [["Cu", "4b", 0.2495, 0.1734, 0], ["Mn", "2a", 0, 0.3398, 0.4939], ["Ge", "2a", 0, 0.6732, 0.9934], ["S", "2a", 0, 0.3432, 0.8822], ["S", "2a", 0, 0.6865, 0.3552], ["S", "4b", 0.2385, 0.8403, 0.8668]], "relaxed_in": "r²SCAN", "starting_structure": "a calculated one from the Materials Project"}, "ground_state": {"method": "r²SCAN", "program": "dft", "energy_above_hull_meV_per_atom": 0, "magnetic_order": "antiferromagnetic"}, "notes_on_the_results": {"notes": ["It was stopped before it finished.", "The remaining notes are on the crystal's structure and ground state.", "Without a U, the gap in r²SCAN of a compound with moments on an open d shell can be several times too narrow."]}, "run_times": {"this_calculation": ["HSE06 single point (32 atoms, 16 k-points, spin-polarised): 2.8 min on 16 vCPUs (AMD EPYC).", "HSE06 DFPT permittivity and Born charges with their ground state, unfinished (32 atoms, 16 k-points, spin-polarised): 15 h on 32 vCPUs (AMD EPYC).", "Together these used 481 vCPU-hours."]}}